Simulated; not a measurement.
{"title": "the dangling bond of (*Si)₂(*SiH)Si• taking F from SF₄, on Si(100)-(2×1), with one H on each dimer atom", "sort": "a dangling bond's halogenation", "process": "chemical etching, by neutral molecules or atoms in a vacuum, with no ions, light or solvent", "equation": "(*Si)₂(*SiH)Si• + SF₄(g) → (*Si)₂(*SiH)SiF + SF₃(g)", "notation": "A star marks an atom that is bound to the rest of the solid, a dot a dangling bond, and (g) one molecule or atom in the gas.", "surface": "Si(100)-(2×1), with one H on each dimer atom. On the reacting Si atom, H was taken off, which leaves a dangling bond.", "molecules": ["SF₄, sulfur tetrafluoride"], "series": [{"series": "A dangling bond takes a halogen from a molecule (the surface: Si(100)-(2×1), with one H on each dimer atom; the site: 1; the atom's end groups: none; the atom's bonds to the solid: 3)", "what_changes": "the etchant", "here": "SF₄"}, {"series": "A dangling bond takes a halogen from a molecule (the etchant: SF₄; the atom's end groups: none; the atom's bonds to the solid: 3)", "what_changes": "the surface and its site", "here": "Si(100)-(2×1), with one H on each dimer atom; site 1; (*Si)₂(*SiH)Si"}], "method": {"slab": "The slab was cut from the bulk crystal, with 7 atomic layers and an H-capped back. The lowest 2 layers and their H are held. For this record DFT relaxed all but the 32 held atoms of the slab's 79 (Si₅₆H₂₃), in a periodic cell of 10.87 by 10.87 Å at 90° (1.18 nm²) that is 27.5 Å high. The cell's sides and the held atoms' places were set beforehand, with our DFT code, another plane-wave PAW code.", "dft": "Plane-wave PAW DFT in VASP 6.6.1, with a cutoff of 500 eV, a 2×2 mesh of k-points shifted from Γ by 0.5 and 0.5 of a step, Gaussian smearing of 0.01 eV and a dipole correction. Each gas is one molecule in a box, at the same cutoff. The PAW datasets are VASP's F_GW_new, H_GW, S_h and Si, whose projectors are applied in real space on slabs. Structures were converged on r²SCAN+rVV10's own forces, to 0.03 eV/Å unless a doubt says otherwise, by our optimiser, in which a learned potential only chooses the next point. Each energy is then a single point from a fresh start, with its total moment held at a whole number. Where a closed shell on a slab had orbitals that polarise easily, or a narrow gap, a start with opposed moments was tried too, and a triplet if that won, if the gap was narrow or, in r²SCAN+rVV10, if one atom had filled and empty levels close together. A molecule with a small gap was tried at other total moments. Other methods began from r²SCAN+rVV10's moments, and on a slab kept an open shell's total. The lowest state is given, and that search can miss a lower one. The values in HSE06-D3(BJ), rev-vdW-DF2 and RPBE are such single points on r²SCAN+rVV10's structures, and not those methods' own minima or saddles. RPBE has no dispersion term, so can put a state that dispersion binds, as it does a large adsorbed molecule, far too high. Short launches in RPBE start each run, seed its spins, and print the charges of r²SCAN+rVV10's orbitals, which they then hold still. Their energies and forces, of which VASP can warn, aren't used. HSE06's exact exchange is on VASP's coarser grid (PRECFOCK = Fast), which by an estimate puts about 1% of such cases off by 0.02 to 0.05 eV, or over 10% of a small value.", "search": "Paths were searched with the potential PET-MAD (PET-MAD-S 1.6, learned from r²SCAN without spin), with D3(BJ) added. From 2 choices of reacting atoms it relaxed 112 poses with the bonds half made, tried to climb from 16 of them to saddles, and drove the bonds from 10 other starts, and found 16 paths, repeats included. 3 of the lowest paths were then tried in DFT. The record gives one that runs downhill from the gas if there is one, and otherwise the lowest, preferring those without side reactions. Each saddle has a negative curvature in DFT, and was followed down on both sides. A lower path, or another reaction altogether, may exist. Any barrier between the gas and the path's start wasn't searched for in DFT. Beside those counts, a second search from 40 new starts, with another learned potential, offered DFT no further path. The lowest product was also sought by a second search, from new starts.", "clusters": "A value “on a cluster” is the slab's in HSE06-D3(BJ), plus the named method's less HSE06-D3(BJ)'s on H9F4SSi4, which is cut from each structure around the reacting atoms, with H on its 8 cut bonds. A gas is its own cluster. Those runs are PySCF's, all-electron and scalar-relativistic (X2C), with density fitting and no counterpoise correction. The functionals are in x2c-TZVPPall with added diffuse functions, and the VV10 and rVV10 terms are evaluated on densities that were converged without them. CCSD(T) is on restricted Hartree–Fock orbitals in x2c-TZVPPall, with a frozen core, and without the empty natural orbitals that MP2 and HSE06 hardly fill. MP2 adds those orbitals and the step to x2c-QZVPPall with diffuse functions, without extrapolating. Whatever the cluster leaves out, such as most of a molecule's binding by dispersion, stays the hybrid's. As a test of the cut, the change from r²SCAN+rVV10 to HSE06-D3(BJ) in the barrier differs by 0.02 eV between cluster and slab, or 4% of that value. In six steps of deposition, ωB97M-V's values on a cluster lay a mean 0.07 eV (6%) from its values on the whole slab in our DFT code, mostly binding more, and 0.19 eV (25%) for one adsorption.", "zero_point_terms": "They are harmonic, from the vibrations of 10 atoms at and around the reacting bonds, with all the others held. DFT's are from central differences of 0.03 Å, which soften the turning of an X–H, so that a free H₂'s or HF's reads up to about 200i cm⁻¹. "}, "known_errors": ["For five abstractions of H from silanes and germane by H or Br atoms in the gas, whose measured activation energies are 0.03 to 0.22 eV, r²SCAN+rVV10 and HSE06-D3(BJ) gave no barrier, and CCSD(T) on r²SCAN+rVV10's paths was 67% too low, so all missed our mark. These checks, and any counts of repeated searches, are from calculations in our DFT code, another code. The quickest 26 of 28 steps that were searched afresh in both codes had the same sort of outcome, though in one a search found only a part of the path. Their r²SCAN+rVV10 barriers and other energies differed by a mean 0.018 eV (under 2%), and by at most 0.05 eV but for two reaction energies (0.13 and 0.28 eV), whose searches probably found different products. The other 2 weren't compared.", "In a random 44 steps with a whole barrier, a harder search from another seed moved that by a mean 0.04 eV (3%), and lowered no highest saddle by over 0.05 eV, but in two it found only a barrier 0.3 or 0.5 eV (5 or 48%) higher. Of eight with a partial or stray path, it lowered one by 1.05 eV (75% of those barriers' mean). Of 11 with no barrier, it gave a saddle in one. ", "Energies are electronic ones, extrapolated to no smearing, with no zero-point, thermal or entropy terms and no spin–orbit coupling. They hold for this slab and coverage, and the slab's size wasn't varied for this case."], "doubts": ["Semilocal DFT spreads an unpaired electron too widely, which usually lowers a radical's barriers, and can remove them.", "This is the flat monohydride, whereas a wafer that was last cleaned in HF is rougher and richer in H.", "Some of these results are doubtful; see the notes after them."], "reacting_bonds": {"mechanism_searched": "The reacting Si atom takes F from the molecule, whose rest leaves as a radical.", "site_and_mechanism": "directly", "bonds_to_form": ["Si49–F81"], "bonds_to_break": ["F81–S80"]}, "outcome": "One saddle was found on the path.", "values": [{"quantity": "barrier", "definition": "The energy of the saddle less that of the path's start.", "eV": {"r²SCAN+rVV10": 0.48, "CCSD(T) on a cluster": 0.59, "HSE06-D3(BJ)": 0.58, "rev-vdW-DF2": 0.32, "RPBE": 0.44, "ωB97M-V on a cluster": 0.48}, "agreement": "The slab's 3 methods with dispersion span 0.26 eV, or 54% of r²SCAN+rVV10's value.", "zero_point_term_to_add_eV": {"r²SCAN+rVV10": -0.04}}, {"quantity": "saddle's energy from the gas", "definition": "The energy of the saddle less that of the reactants apart. It's negative where the saddle lies below the gas's level.", "eV": {"r²SCAN+rVV10": -0.15, "CCSD(T) on a cluster": 0.32, "HSE06-D3(BJ)": 0.11, "rev-vdW-DF2": -0.27, "RPBE": 0.45, "ωB97M-V on a cluster": 0.13}, "agreement": "The slab's 3 methods with dispersion disagree on the sign, and span 0.38 eV, or 253% of r²SCAN+rVV10's value. RPBE, without dispersion, has the opposite sign to r²SCAN+rVV10. CCSD(T) on a cluster has the opposite sign to r²SCAN+rVV10. ωB97M-V on a cluster has the opposite sign to r²SCAN+rVV10.", "zero_point_term_to_add_eV": {"r²SCAN+rVV10": -0.04}}, {"quantity": "reverse barrier", "definition": "The energy of the saddle less that of the path's end.", "eV": {"r²SCAN+rVV10": 1.82, "CCSD(T) on a cluster": 2.03, "HSE06-D3(BJ)": 1.79, "rev-vdW-DF2": 1.78, "RPBE": 1.53, "ωB97M-V on a cluster": 1.91}, "agreement": "The slab's 3 methods with dispersion span 0.04 eV, or 2% of r²SCAN+rVV10's value.", "zero_point_term_to_add_eV": {"r²SCAN+rVV10": 0.0}}, {"quantity": "adsorption energy", "definition": "The energy of the path's start less that of the reactants apart. It's negative where the gas binds, before any of its bonds parts. In that state it already has a chemical bond to the surface (Si49–S80 at 2.41 Å). Only places near the reacting sites were searched.", "eV": {"r²SCAN+rVV10": -0.64, "CCSD(T) on a cluster": -0.27, "HSE06-D3(BJ)": -0.47, "rev-vdW-DF2": -0.59, "RPBE": 0.01, "ωB97M-V on a cluster": -0.34}, "agreement": "The slab's 3 methods with dispersion agree on the sign, and span 0.17 eV, or 27% of r²SCAN+rVV10's value.", "zero_point_term_to_add_eV": {"r²SCAN+rVV10": 0.01}}, {"quantity": "reaction energy", "definition": "The energy of the products apart less that of the reactants apart. It's negative where the step releases energy. The surface after was relaxed from this path's end, and may not be in its lowest form.", "eV": {"r²SCAN+rVV10": -1.74, "CCSD(T) on a cluster": -1.7, "HSE06-D3(BJ)": -1.65, "rev-vdW-DF2": -1.73, "RPBE": -1.76, "ωB97M-V on a cluster": -1.73}, "agreement": "The slab's 3 methods with dispersion agree on the sign, and span 0.09 eV, or 5% of r²SCAN+rVV10's value. RPBE, without dispersion, has the same sign as r²SCAN+rVV10.", "zero_point_term_to_add_eV": {"r²SCAN+rVV10": -0.04}}, {"quantity": "reaction energy before anything leaves", "definition": "The energy of the path's end less that of the reactants apart.", "eV": {"r²SCAN+rVV10": -1.97, "CCSD(T) on a cluster": -1.71, "HSE06-D3(BJ)": -1.68, "rev-vdW-DF2": -2.05, "RPBE": -1.08, "ωB97M-V on a cluster": -1.77}, "agreement": "The slab's 3 methods with dispersion agree on the sign, and span 0.37 eV, or 19% of r²SCAN+rVV10's value. RPBE, without dispersion, has the same sign as r²SCAN+rVV10.", "zero_point_term_to_add_eV": {"r²SCAN+rVV10": -0.04}}, {"quantity": "desorption energy of what leaves", "definition": "The energy of the products apart less that of the path's end. It includes the surface's relaxation afterwards, and no barrier to it was searched for. At the path's end that radical has taken 0.4 of an electron from the surface, by Bader's charges. Semilocal functionals favour such transfers, so the values of those with dispersion are probably too high.", "eV": {"r²SCAN+rVV10": 0.24, "CCSD(T) on a cluster": 0.01, "HSE06-D3(BJ)": 0.03, "rev-vdW-DF2": 0.31, "RPBE": -0.68, "ωB97M-V on a cluster": 0.05}, "agreement": "The slab's 3 methods with dispersion agree on the sign, and span 0.28 eV, or 117% of r²SCAN+rVV10's value. RPBE, without dispersion, has the opposite sign to r²SCAN+rVV10.", "zero_point_term_to_add_eV": {"r²SCAN+rVV10": -0.01}}], "rate_constants": {"about": "log₁₀ of rates in s⁻¹ over one saddle at one site, by harmonic transition-state theory. Each takes its method's energies, and r²SCAN+rVV10's quantum vibrations of the atoms that the zero-point terms cover, with those under 50 cm⁻¹ raised to that. The spread is that of the methods with dispersion. It isn't the whole error, since tunnelling, other paths, anharmonic motion and the other atoms' entropy are left out. None is given where a barrier is too low for the theory, or from a molecule that the method binds by under 3kT. They haven't been checked against measurements, and aren't rates of growth or etching.", "tables": [{"of": "From the gas over the saddle. It's for a free site and an ideal gas at 1 Torr, and holds while adsorbed molecules mostly desorb again. None is given where they would mostly fill the site.", "rates": [{"celsius": 25, "log10_per_second": {"r²SCAN+rVV10": 3.7, "CCSD(T) on a cluster": -4.2, "HSE06-D3(BJ)": -0.8, "rev-vdW-DF2": null, "RPBE": -6.5, "ωB97M-V on a cluster": -1.1}}, {"celsius": 250, "log10_per_second": {"r²SCAN+rVV10": 2.9, "CCSD(T) on a cluster": -1.7, "HSE06-D3(BJ)": 0.3, "rev-vdW-DF2": 4.0, "RPBE": -3.0, "ωB97M-V on a cluster": 0.1}, "spread_in_decades": 5.7}, {"celsius": 600, "log10_per_second": {"r²SCAN+rVV10": 2.7, "CCSD(T) on a cluster": -0.1, "HSE06-D3(BJ)": 1.1, "rev-vdW-DF2": 3.3, "RPBE": -0.8, "ωB97M-V on a cluster": 1.0}, "spread_in_decades": 3.4}]}, {"of": "From the path's start over the saddle. The molecule can desorb instead, so this doesn't rank gases by how readily they react.", "rates": [{"celsius": 25, "log10_per_second": {"r²SCAN+rVV10": 5.3, "CCSD(T) on a cluster": 3.4, "HSE06-D3(BJ)": 3.5, "rev-vdW-DF2": 8.0, "RPBE": null, "ωB97M-V on a cluster": 5.4}, "spread_in_decades": 4.6}, {"celsius": 250, "log10_per_second": {"r²SCAN+rVV10": 8.7, "CCSD(T) on a cluster": 7.6, "HSE06-D3(BJ)": 7.7, "rev-vdW-DF2": 10.2, "RPBE": null, "ωB97M-V on a cluster": 8.7}, "spread_in_decades": 2.6}, {"celsius": 600, "log10_per_second": {"r²SCAN+rVV10": 10.5, "CCSD(T) on a cluster": 9.9, "HSE06-D3(BJ)": 9.9, "rev-vdW-DF2": 11.4, "RPBE": null, "ωB97M-V on a cluster": 10.5}, "spread_in_decades": 1.5}]}, {"of": "Backwards from the path's end over the saddle. The molecule can desorb instead, so this doesn't rank gases by how readily they react.", "rates": [{"celsius": 25, "log10_per_second": {"r²SCAN+rVV10": -18.8, "CCSD(T) on a cluster": null, "HSE06-D3(BJ)": null, "rev-vdW-DF2": -18.1, "RPBE": null, "ωB97M-V on a cluster": null}}, {"celsius": 250, "log10_per_second": {"r²SCAN+rVV10": -5.6, "CCSD(T) on a cluster": null, "HSE06-D3(BJ)": null, "rev-vdW-DF2": -5.2, "RPBE": null, "ωB97M-V on a cluster": null}}, {"celsius": 600, "log10_per_second": {"r²SCAN+rVV10": 1.4, "CCSD(T) on a cluster": null, "HSE06-D3(BJ)": null, "rev-vdW-DF2": 1.7, "RPBE": null, "ωB97M-V on a cluster": null}}]}]}, "notes": ["A separate search over sites and conformers found no product of this equation alone that lies more than 0.05 eV below this path's.", "HSE06-D3(BJ)'s values, and any that build on them, are less sure for the path's end, where r²SCAN+rVV10's gap is under 0.3 eV, since exact exchange on so few k-points can open a false gap."], "states": {"about": "All of these are r²SCAN+rVV10's, unless a key names another method. An atom's number is its place in the cell, and a bonded neighbour is any atom within about 1.3 times the sum of the covalent radii, which at a saddle can be a mere contact. Energies count from the surface before the step, with any arriving gas far away. An imaginary wavenumber is from DFT's curvature along a direction that the optimiser's model gave, so its size is roughly a lower limit. Stiff vibrations are the harmonic ones above 1300 cm⁻¹, of the atoms around the reacting bonds alone. An atom's moment is that within its Voronoi cell. A slab's gap and edges are those of the whole thin slab at its k-points, surface states and underside included, so they aren't the material's own. Those points omit Γ, so they can overstate even the slab's gap, and serve only to compare states. Where a molecule has no bound empty level, its LUMO is a state of its box. The dipole is the whole cell's, and is positive where its positive end is on top. Bader's charges are left out where their basins were doubtful, and on a slab with covalent bonds between like atoms, where their signs can mislead. Hirshfeld's are on another scale, and are usually several times smaller. ", "in_order": [{"state": "the surface before the step", "is": "a minimum", "stiff_vibrations_per_cm": [2159], "bonded_neighbours_Å": {"Si49": "Si48 2.34, Si41 2.34, Si52 2.40"}, "hirshfeld_charges_e": {"Si49": 0.01}, "moments_muB": {"cell": 1.0, "Si49": 0.67}, "gap_eV": {"r²SCAN+rVV10": 1.12, "HSE06-D3(BJ)": 1.47}, "band_edges_from_the_vacuum_eV": {"r²SCAN+rVV10": {"highest_filled": -5.1, "lowest_empty": -3.97}, "HSE06-D3(BJ)": {"highest_filled": -5.29, "lowest_empty": -3.82}}, "dipole_e_Å": 0.03}, {"state": "the arriving gas", "is": "a molecule of SF₄", "lengths_Å": {"F81–S80": 1.56}, "bonded_neighbours_Å": {"S80": "F81 1.56, F82 1.56, F83 1.67, F84 1.67", "F81": "S80 1.56"}, "hirshfeld_charges_e": {"S80": 0.54, "F81": -0.07}, "homo_lumo_gap_eV": {"r²SCAN+rVV10": 5.7, "HSE06-D3(BJ)": 7.05}}, {"state": "the path's start", "is": "a minimum", "energy_eV": -0.64, "lengths_Å": {"Si49–F81": 2.95, "F81–S80": 1.6}, "stiff_vibrations_per_cm": [2180], "bonded_neighbours_Å": {"Si49": "Si41 2.33, Si48 2.34, Si52 2.40, S80 2.41", "S80": "F81 1.60, F82 1.63, F83 1.67, F84 1.69, Si49 2.41", "F81": "S80 1.60"}, "hirshfeld_charges_e": {"Si49": 0.05, "S80": 0.44, "F81": -0.1}, "moments_muB": {"cell": 1.0, "S80": 0.37, "Si49": 0.23, "F82": 0.12}, "gap_eV": {"r²SCAN+rVV10": 1.14, "HSE06-D3(BJ)": 1.6}, "dipole_e_Å": -0.38, "other_bonds_since_the_reactants": "Si49–S80 formed"}, {"state": "the saddle", "is": "a saddle", "energy_eV": -0.15, "lengths_Å": {"Si49–F81": 2.23, "F81–S80": 1.86}, "angles_deg": {"S80–F81–Si49": 73}, "imaginary_wavenumber_per_cm": 290, "stiff_vibrations_per_cm": [2186], "bonded_neighbours_Å": {"Si49": "F81 2.23, Si41 2.33, Si48 2.37, Si52 2.39, S80 2.46", "S80": "F82 1.60, F83 1.68, F84 1.70, F81 1.86, Si49 2.46", "F81": "S80 1.86, Si49 2.23"}, "hirshfeld_charges_e": {"Si49": 0.1, "S80": 0.42, "F81": -0.16}, "moments_muB": {"cell": 1.0, "S80": 0.41, "F81": 0.16, "Si49": 0.14}, "gap_eV": {"r²SCAN+rVV10": 0.79, "HSE06-D3(BJ)": 1.28}, "dipole_e_Å": -0.36}, {"state": "the path's end", "is": "a minimum", "energy_eV": -1.97, "lengths_Å": {"Si49–F81": 1.61, "F81–S80": 2.89}, "stiff_vibrations_per_cm": [2168], "bonded_neighbours_Å": {"Si49": "F81 1.61, Si41 2.36, Si48 2.38, Si52 2.39", "S80": "F82 1.58, F83 1.68, F84 1.81", "F81": "Si49 1.61"}, "hirshfeld_charges_e": {"Si49": 0.18, "S80": 0.4, "F81": -0.2}, "moments_muB": {"cell": 1.0, "S80": 0.45}, "gap_eV": {"r²SCAN+rVV10": 0.08, "HSE06-D3(BJ)": 0.28}, "dipole_e_Å": -0.32}, {"state": "the surface after the step", "is": "a minimum", "lengths_Å": {"Si49–F81": 1.62}, "stiff_vibrations_per_cm": [2161], "bonded_neighbours_Å": {"Si49": "F81 1.62, Si41 2.35, Si48 2.35, Si52 2.41", "F81": "Si49 1.62"}, "hirshfeld_charges_e": {"Si49": 0.18, "F81": -0.2}, "gap_eV": {"r²SCAN+rVV10": 1.65, "HSE06-D3(BJ)": 2.09}, "band_edges_from_the_vacuum_eV": {"r²SCAN+rVV10": {"highest_filled": -5.44, "lowest_empty": -3.78}, "HSE06-D3(BJ)": {"highest_filled": -5.7, "lowest_empty": -3.62}}, "dipole_e_Å": -0.09}, {"state": "the leaving gas", "is": "a molecule of SF₃", "bonded_neighbours_Å": {"S80": "F83 1.58, F84 1.67, F82 1.67"}, "hirshfeld_charges_e": {"S80": 0.45}, "moments_muB": {"molecule": 1.0, "S80": 0.67, "F82": 0.13, "F84": 0.13}, "homo_lumo_gap_eV": {"r²SCAN+rVV10": 2.12, "HSE06-D3(BJ)": 3.3}}]}, "structures": {"about": "Positions in Å of the reacting groups and the atoms that hold them, with the vacuum along +z. The minima and saddles are r²SCAN+rVV10's. The slab is periodic in its plane, so two bonded atoms may be printed a cell apart.", "the path's start": "Si41 4.17 6.76 13.69; Si48 1.40 3.99 13.70; Si49 3.27 4.90 14.78; Si52 4.95 3.20 14.93; S80 2.44 5.60 16.93; F81 3.92 5.82 17.50; F82 1.82 6.05 18.37; F83 2.49 4.02 17.48; F84 2.44 7.23 16.46", "the saddle": "Si41 4.17 6.75 13.69; Si48 1.41 3.98 13.71; Si49 3.29 4.90 14.81; Si52 4.95 3.18 14.93; S80 2.09 5.62 16.85; F81 3.96 5.60 16.83; F82 2.23 6.14 18.35; F83 2.22 4.05 17.44; F84 2.25 7.23 16.33", "the path's end": "Si41 4.15 6.70 13.72; Si48 1.45 3.99 13.79; Si49 3.34 4.85 14.94; Si52 5.01 3.14 14.90; S80 0.36 5.78 16.22; F81 3.16 5.12 16.53; F82 0.88 6.38 17.59; F83 -0.66 4.77 17.10; F84 1.53 6.89 15.42"}, "notes_on_the_results": {"doubts": ["The relaxation of the leaving gas ran out of steps, with a largest force of 0.04 eV/Å."]}, "run_times": ["search for the step's paths with the learned potential PET-MAD and D3(BJ) (84 atoms): 1,397 s on 16 vCPUs (AMD EPYC).", "starts for a second search with the learned potential PET-MAD and D3(BJ) (84 atoms): 323 s on 8 vCPUs (AMD EPYC).", "searches for saddles and their ends with a learned potential, and not DFT (84 atoms): 50 s on one shared H100.", "search for the lowest product with the learned potential PET-MAD and D3(BJ) (84 atoms): 161 s on 16 vCPUs (AMD EPYC).", "first guesses at the step's saddles with the learned potential PET-MAD and D3(BJ) (84 atoms): 299 s on 16 vCPUs (AMD EPYC).", "relaxations with a learned potential, and not DFT (80 atoms): 12 s on one shared H100.", "checks of the proposed structures with the learned potential PET-MAD and D3(BJ) (84 atoms): 45 s on 8 vCPUs (AMD EPYC).", "single points of a molecule or a capped cluster in HSE06-D3(BJ), ωB97M-V, r²SCAN+rVV10, in a triple-zeta basis, in PySCF, 7 runs (4 to 18 atoms): 43 to 400 s each on 8 vCPUs (AMD EPYC, Intel Xeon).", "CCSD(T) of a molecule or a capped cluster in a triple-zeta basis, with MP2 in a quadruple-zeta one, in PySCF, 2 runs (4 to 13 atoms): 79 to 189 s each on 16 vCPUs (AMD EPYC).", "CCSD(T) of a molecule or a capped cluster in a triple-zeta basis, with MP2 in a quadruple-zeta one, in PySCF, 2 runs (5 to 14 atoms): 57 to 90 s each on 8 vCPUs (AMD EPYC).", "CCSD(T) of a molecule or a capped cluster in a triple-zeta basis, with MP2 in a quadruple-zeta one, in PySCF, 3 runs (18 atoms): 2,830 to 4,212 s each on 32 vCPUs (AMD EPYC)."]}